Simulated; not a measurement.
{"conductor": "NbP (TaAs type)", "space_group": "I4_1md (109)", "shape": "a free-standing (112) film whose faces are the two unlike sides of one cut, with the upper ending in Nb", "atoms_in_the_bare_cut's_repeat": "Nb4P4", "nominal_thickness_nm_at_r²SCAN's_lattice": 0.44, "series": ["The (112) films of NbP (TaAs type) whose faces are the two unlike sides of one cut, with the upper ending in Nb"], "about": "The ballistic conductance counts the channels that are open along the current, with the atoms at rest. It's the most that this perfect periodic structure could pass, with ideal contacts, and isn't a resistivity: a real line conducts far less once it's longer than a mean free path, and roughness can scatter its surface's states most.", "method": "Plane-wave PAW DFT in VASP, in r²SCAN, PBEsol, RPBE and PBEsol+SOC, at 450 eV, with the datasets P and Nb_pv, about 15 Å of vacuum and no dipole correction. The structure is r²SCAN's, and in PBEsol and RPBE it's scaled evenly to that method's own bulk volume, without being relaxed again. PBEsol+SOC adds spin–orbit coupling to PBEsol's converged potential, without further self-consistency. The self-consistent run, which gives the work function, has a Gaussian smearing of 0.06 eV, and k-points that span 60 Å or more. In its fixed potential we took the bands and their slopes at 421 k-points in r²SCAN, on a mesh that is 2 times as fine near the Fermi level. Our own script then continued each level linearly across its cell of that mesh, found the chemical potential at 300 K, and averaged the number of open channels over the electrons' energies. The bulk's values are calculated likewise, along the same direction, with our tests' finer mesh and shorter step, which may still leave them a few per cent too high. The nominal thickness is that of a layer that holds the conductor's atoms at the bulk's mean volume for an atom. The excess energy is at 0 K, over as much of the bulk crystal as its atoms make. 1 fΩ m² is 10⁻¹⁵ Ω m², and one quantum is 77.5 µS.", "structure_found_by": "It's a flat cut through the crystal. It keeps r²SCAN's bulk lattice along its plane, in the shortest repeat. PBEsol relaxed all its atoms, both as cut and from a shaken start with no symmetry. The shaken one ended no lower, to within 5 meV, so r²SCAN then relaxed the other. Longer repeats and other packings weren't searched, so it needn't be the lowest form, and a real film might reconstruct or break up. r²SCAN's relaxation has 0.1 eV of smearing, and k-points that span 40 Å or more. With those it also tried a start with parallel moments and one with mixed signs. No moment of 0.1 μB stayed that lowers the cell by 3 meV, so the final runs start with no spin.", "tests": "Our sums gave free electrons' exact conductance within 1% in one, two and three dimensions, but they can miscount at a node or a small gap, usually upwards, unless the mesh there is very fine. Several metals' bulk conductances are within about 1% of those that a second code, our DFT code, gave by another method, and CoSi's and CuAl2's within 3%. A finer mesh moved most tested bulks' by at most about 1%. In seven films, of Cu, Ru, Mo, NiAl, MoP, CoSi and NbAs, a cutoff of 600 eV, 5 Å more vacuum, denser k-points or a finer mesh for the bands moved r²SCAN's conductance by at most 1.1%, its excess energy by 0.4% and its work function by 0.03 eV (0.7%). ", "lab_check": "The conductance hasn't been checked against measurements. The work functions missed our check, on 24 clean faces of ten elements, in films of 1.5 nm or more, against Derry, Kern and Worth's recommended values (as arXiv:1902.07811 quotes them). On average r²SCAN's were 0.28 eV (5.9%) off, PBEsol's 0.20 eV (4.2%) and RPBE's 0.41 eV (8.7%), mostly too low, where our mark was 5%. Their changes between faces were 38 to 43% off, against a mark of 35%, though about 89% had the right sign.", "doubts": ["Some of these results are doubtful; see the notes after them."], "results": {"r²SCAN": {"ballistic_conductance_along": {"[1-10]": {"in_quanta_of_2e2_over_h_per_nm_of_width": 0.0838, "per_area_of_the_cross_section_per_fOhm_m2": 0.0148, "the_bulk's_per_fOhm_m2": 0.0623, "over_the_bulk's": 0.238, "quanta_with_the_chemical_potential_shifted_by_eV": {"-0.2": 2.27, "-0.1": 0.902, "+0.1": 0.713, "+0.2": 1.68}, "conductivity_over_the_bulk's_if_all_states_had_one_lifetime": 0.0785}, "[11-1]": {"in_quanta_of_2e2_over_h_per_nm_of_width": 0.0944, "per_area_of_the_cross_section_per_fOhm_m2": 0.0167, "the_bulk's_per_fOhm_m2": 0.035, "over_the_bulk's": 0.477, "quanta_with_the_chemical_potential_shifted_by_eV": {"-0.2": 3.17, "-0.1": 0.89, "+0.1": 1.01, "+0.2": 2.15}, "conductivity_over_the_bulk's_if_all_states_had_one_lifetime": 0.275}}, "gap_eV": 0.13, "density_of_states_at_the_chemical_potential_per_eV_and_atom_of_the_conductor": 0.0383, "the_bulk's_density_of_states": 0.0444, "mean_of_the_two_faces'_work_functions_eV": 4.55, "excess_energy_eV_per_atom": 0.869, "excess_energy_per_nominal_surface_J_m2": 1.89}, "PBEsol": {"lengths_scaled_by": 0.9912, "ballistic_conductance_along": {"[1-10]": {"in_quanta_of_2e2_over_h_per_nm_of_width": 0.366, "per_area_of_the_cross_section_per_fOhm_m2": 0.0653, "the_bulk's_per_fOhm_m2": 0.0672, "over_the_bulk's": 0.971, "quanta_with_the_chemical_potential_shifted_by_eV": {"-0.2": 2.54, "-0.1": 1.54, "+0.1": 1.26, "+0.2": 2.3}}, "[11-1]": {"in_quanta_of_2e2_over_h_per_nm_of_width": 0.364, "per_area_of_the_cross_section_per_fOhm_m2": 0.065, "the_bulk's_per_fOhm_m2": 0.0378, "over_the_bulk's": 1.72, "quanta_with_the_chemical_potential_shifted_by_eV": {"-0.2": 3.71, "-0.1": 1.56, "+0.1": 1.52, "+0.2": 2.77}, "conductivity_over_the_bulk's_if_all_states_had_one_lifetime": 1.12}}, "density_of_states_at_the_chemical_potential_per_eV_and_atom_of_the_conductor": 0.134, "the_bulk's_density_of_states": 0.0478, "mean_of_the_two_faces'_work_functions_eV": 4.61, "excess_energy_eV_per_atom": 0.971, "excess_energy_per_nominal_surface_J_m2": 2.15}, "RPBE": {"lengths_scaled_by": 1.0047, "ballistic_conductance_along": {"[1-10]": {"in_quanta_of_2e2_over_h_per_nm_of_width": 0.249, "per_area_of_the_cross_section_per_fOhm_m2": 0.0439, "the_bulk's_per_fOhm_m2": 0.0644, "over_the_bulk's": 0.681, "quanta_with_the_chemical_potential_shifted_by_eV": {"-0.2": 2.45, "-0.1": 1.39, "+0.1": 1.13, "+0.2": 2.14}, "conductivity_over_the_bulk's_if_all_states_had_one_lifetime": 0.275}, "[11-1]": {"in_quanta_of_2e2_over_h_per_nm_of_width": 0.26, "per_area_of_the_cross_section_per_fOhm_m2": 0.0458, "the_bulk's_per_fOhm_m2": 0.0364, "over_the_bulk's": 1.26, "quanta_with_the_chemical_potential_shifted_by_eV": {"-0.2": 3.55, "-0.1": 1.4, "+0.1": 1.44, "+0.2": 2.6}, "conductivity_over_the_bulk's_if_all_states_had_one_lifetime": 0.793}}, "density_of_states_at_the_chemical_potential_per_eV_and_atom_of_the_conductor": 0.104, "the_bulk's_density_of_states": 0.0503, "mean_of_the_two_faces'_work_functions_eV": 4.4, "excess_energy_eV_per_atom": 0.76, "excess_energy_per_nominal_surface_J_m2": 1.64}, "PBEsol+SOC": {"lengths_scaled_by": 0.9912, "ballistic_conductance_along": {"[1-10]": {"in_quanta_of_2e2_over_h_per_nm_of_width": 0.386, "per_area_of_the_cross_section_per_fOhm_m2": 0.069, "the_bulk's_per_fOhm_m2": 0.0602, "over_the_bulk's": 1.14, "quanta_with_the_chemical_potential_shifted_by_eV": {"-0.2": 2.53, "-0.1": 1.55, "+0.1": 1.27, "+0.2": 2.3}}, "[11-1]": {"in_quanta_of_2e2_over_h_per_nm_of_width": 0.373, "per_area_of_the_cross_section_per_fOhm_m2": 0.0666, "the_bulk's_per_fOhm_m2": 0.0344, "over_the_bulk's": 1.94, "quanta_with_the_chemical_potential_shifted_by_eV": {"-0.2": 3.59, "-0.1": 1.56, "+0.1": 1.49, "+0.2": 2.66}, "conductivity_over_the_bulk's_if_all_states_had_one_lifetime": 1.36}}, "density_of_states_at_the_chemical_potential_per_eV_and_atom_of_the_conductor": 0.138, "the_bulk's_density_of_states": 0.0472}}, "agreement_on_the_conductance_per_area": {"[1-10]": {"range_across_methods_as_percent_of_their_mean": 112, "it_is": "above the bulk's in some methods, and below it in others"}, "[11-1]": {"range_across_methods_as_percent_of_their_mean": 103, "it_is": "above the bulk's in some methods, and below it in others"}}, "inside_the_film": {"about": "In r²SCAN.", "layers": 4, "spacings_of_the_top_layers_in_the_bulk_and_here_A": [[0.363, -0.298], [1.827, 1.866], [0.363, 0.869]]}, "structure_in_r²SCAN": {"repeat_A": [[4.7377, 0.0, 0.0], [0.0, 6.2069, 0.0]], "currents'_directions": {"[1-10]": [1.0, 0.0, 0.0], "[11-1]": [0.0, -1.0, 0.0]}, "atoms_A": [["P", 3.437, 3.117, 7.29], ["P", 0.117, 0.014, 7.29], ["Nb", 1.037, 4.064, 8.159], ["Nb", 2.516, 0.961, 8.159], ["P", 1.159, 2.212, 10.025], ["P", 2.394, 5.315, 10.025], ["Nb", 3.55, 3.047, 9.727], ["Nb", 0.003, -0.056, 9.727]]}, "notes_on_the_results": {"doubts": ["In r²SCAN and RPBE it has a gap, so only thermal carriers conduct, and their number is very unsure, as these functionals usually underestimate gaps. The work function is then counted from within that gap.", "In PBEsol and PBEsol+SOC the conductance changes by over half within 0.1 eV of the chemical potential, so a small error in the levels would move it much."]}, "run_times": ["r²SCAN relaxation of a bulk crystal, in VASP, 2 runs (4 atoms): 45 to 303 s each on 16 vCPUs (AMD EPYC, Intel Xeon).", "r²SCAN bands of a bulk crystal, in VASP (4 atoms): 7,764 s on 32 vCPUs (AMD EPYC).", "PBEsol relaxation of a bulk crystal, in VASP, 2 runs (4 atoms): 20 to 93 s each on 16 vCPUs (AMD EPYC).", "PBEsol bands of a bulk crystal, in VASP (4 atoms): 2,304 s on 32 vCPUs (AMD EPYC).", "RPBE relaxation of a bulk crystal, in VASP, 2 runs (4 atoms): 23 to 115 s each on 16 vCPUs (AMD EPYC).", "RPBE bands of a bulk crystal, in VASP (4 atoms): 3,705 s on 32 vCPUs (AMD EPYC).", "PBEsol bands with spin–orbit coupling of a bulk crystal, in VASP (4 atoms): 16,345 s on 32 vCPUs (Intel Xeon).", "PBEsol relaxation of a film, in VASP, 2 runs (8 atoms): 594 to 665 s each on 16 vCPUs (AMD EPYC, Intel Xeon).", "r²SCAN relaxation of a film, in VASP (8 atoms): 1,023 s on 16 vCPUs (AMD EPYC).", "r²SCAN single point of a film, in VASP, 2 runs (8 atoms): 372 to 608 s each on 16 vCPUs (AMD EPYC, Intel Xeon).", "r²SCAN bands of a film, in VASP (8 atoms): 2,494 s on 16 vCPUs (AMD EPYC).", "r²SCAN single point of a bulk crystal, in VASP (4 atoms): 1,030 s on 16 vCPUs (AMD EPYC).", "PBEsol bands of a film, in VASP (8 atoms): 1,207 s on 16 vCPUs (AMD EPYC).", "PBEsol single point of a bulk crystal, in VASP (4 atoms): 200 s on 16 vCPUs (Intel Xeon).", "RPBE bands of a film, in VASP (8 atoms): 839 s on 16 vCPUs (AMD EPYC).", "RPBE single point of a bulk crystal, in VASP (4 atoms): 369 s on 16 vCPUs (AMD EPYC).", "PBEsol bands with spin–orbit coupling of a film, in VASP (8 atoms): 7,001 s on 16 vCPUs (AMD EPYC)."]}